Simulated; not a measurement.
{"formula": "MnSbS3", "space_group": "Pnma", "property": "Mössbauer parameters", "of": {"nucleus": "121Sb"}, "method": {"name": "r²SCAN+rVV10", "program": "dft", "known_error": "In our tests its isomer shifts missed 16 measured ones by 0.5 mm/s on average, and its quadrupole couplings missed 83 measured ones of various elements, three of them Sb's, by 10% in the median."}, "notes": ["The parameters are for atoms at rest. Velocities are for the γ ray of 37.13 keV. The coupling is eQVzz, for the ground level's tabulated quadrupole moment Q of −543 mb (Stone, IAEA, INDC(NDS)-0833, 2021).", "The hyperfine field rests on the calculated magnetic order, leaves out its orbital and dipolar parts, and isn't given as a value. At Sb in Pd₂MnSb it was 15% too large (Phys. Rev. C 13, OSTI 7362589).", "The isomer shift is against InSb, from the density at the nucleus by a straight line that is fitted to the measured shifts of 16 sites. In our tests that line put InSb itself at +0.47 mm/s, and not at zero. How well it ranks similar crystals hasn't been tested.", "Spin–orbit coupling is left out, which can move the gradients at and beside Sb. In our tests it moved some heavy elements' by next to nothing, and Bi's in Bi₂Se₃ by over half.", "The gradients are those of the magnetic state, whose order, uneven filling of the orbitals or slight distortion can give a site a gradient or an asymmetry that the structure's symmetry forbids.", "The remaining notes are on the crystal's structure and ground state.", "r²SCAN+rVV10 can give a metal moments that are too large, or that the real one lacks, and can choose the wrong order."], "caution": "The crystal's structure or ground state is in some doubt; see the notes after the results.", "structure": {"cell": {"a": 8.684, "b": 3.737, "c": 12.821}, "sites": [["Mn", "4c", 0.1448, 0.25, 0.0432], ["Sb", "4c", 0.0223, 0.25, 0.6474], ["S", "4c", 0.1661, 0.25, 0.4785], ["S", "4c", 0.2878, 0.25, 0.2008], ["S", "4c", 0.5065, 0.25, 0.6076]], "relaxed_in": "r²SCAN+rVV10", "starting_structure": "a calculated one from the Alexandria database"}, "values": {"sites": {"Sb": {"isomer_shift_mm_per_s": -5.85, "quadrupole_coupling_mm_per_s": 9.02, "Vzz_1e21_V_per_m2": -20.6, "asymmetry": 0.22, "contact_hyperfine_field_T": null}}}, "ground_state": {"method": "r²SCAN+rVV10", "program": "dft", "energy_above_hull_meV_per_atom": 6, "magnetic_order": "antiferromagnetic"}, "notes_on_the_results": {"notes": ["At Sb the calculation gives a contact hyperfine field of size 1.3 to 25.7 T.", "By Löwdin's projections, Sb's valence shell holds 1.85 s and 2.37 p electrons, of which the p orbital along the axis of Vzz holds 0.90 electrons, and the two across it 0.74 each on average. These counts move charge from anions to cations, so they compare only between sites with like neighbours, and to about 0.03 electron. In our tests an imbalance of under 0.2 electron followed the gradient poorly. In a few test crystals an s electron was worth about −19 mm/s of shift, and a p electron +1.", "The remaining notes are on the crystal's structure and ground state.", "Against the structure on which the magnetic orders were first compared, the lowest one's relaxation strains the crystal by up to 1.2% and shifts atoms by up to 0.07 Å.", "The ground state's bands, in r²SCAN+rVV10, touch or overlap only slightly, and that functional can close a real gap."]}, "run_times": {"this_property": ["r²SCAN+rVV10 single point with electric field gradients, 2 runs (40 atoms, spin-polarised): 76 s (72 k-points) and 1.9 min (126 k-points) on 16 vCPUs (AMD EPYC).", "r²SCAN+rVV10 single point (40 atoms, 112 k-points, spin-polarised): 2.8 min on 16 vCPUs (AMD EPYC).", "Together these used 95 vCPU-minutes."]}}